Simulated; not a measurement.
{"material": "amorphous Si₆₆Ti₂₅Sr₉ oxide", "nominal_atomic_percent": {"O": 65.64, "Si": 22.68, "Sr": 3.09, "Ti": 8.59}, "how_its_cells_were_made": "The learned potential PET-MAD-S 1.6 cooled 6 melts of about 100 atoms (starting temperature 3800 to 4300 K) at 83 to 94 K/ps, with its pressure corrected to DFT's, to 45% of their starting temperature, and then to 300 K in a few ps. VASP, in r²SCAN+rVV10 without spin, then relaxed each glass's atoms and volume at 0 K. Springs kept the hot anions from pairing. So fast a quench leaves more disorder than a real glass has, and the composition may really crystallise or unmix.", "cell": "Number 2 of 6. One cell's values scatter about the glass's.", "atoms_in_the_cell": {"O": 65, "Si": 23, "Sr": 3, "Ti": 8}, "structure": {"method": "A learned potential's quench, last relaxed in r²SCAN+rVV10 by our DFT code.", "cubic_cell_side_angstrom": 11.289, "positions_angstrom": {"O": [[5.2, 9.12, 1.26], [6.06, 0.22, 7.18], [4.46, 0.21, 1.72], [0.16, 3.48, 9.2], [8.4, 10.55, 2.76], [1.6, 5.5, 5.26], [7.45, 9.38, 7.2], [6.25, 5.07, 3.4], [4.46, 10.72, 10.53], [2.97, 2.61, 4.72], [5.16, 9.28, 8.54], [10.92, 3.32, 0.51], [4.27, 2.18, 0.08], [0.01, 8.14, 10.76], [4.26, 0.36, 4.88], [4.27, 3.58, 9.17], [6.57, 6.32, 5.65], [4.59, 6.13, 9.88], [0.67, 3.0, 3.56], [5.0, 9.36, 6.03], [3.73, 9.33, 3.72], [9.23, 6.53, 0.11], [5.07, 4.6, 0.7], [0.32, 5.63, 10.8], [7.7, 2.29, 5.81], [8.15, 4.58, 6.95], [2.7, 4.67, 3.03], [2.17, 3.81, 10.91], [2.04, 7.25, 3.31], [3.02, 1.48, 6.92], [6.84, 11.03, 0.55], [6.55, 6.63, 0.2], [2.54, 1.67, 9.53], [10.32, 1.07, 4.22], [8.78, 1.33, 1.21], [5.42, 2.5, 2.44], [2.93, 8.62, 9.85], [10.41, 9.87, 5.49], [4.13, 6.23, 4.55], [2.35, 9.13, 1.3], [9.55, 2.46, 7.72], [5.6, 4.99, 7.65], [2.88, 5.48, 7.95], [3.98, 6.84, 1.14], [7.78, 3.94, 0.94], [7.54, 6.79, 8.12], [5.98, 7.67, 3.43], [0.62, 1.13, 7.91], [0.92, 10.64, 10.47], [6.26, 10.27, 3.95], [9.84, 9.72, 8.69], [9.4, 10.31, 0.29], [7.98, 8.28, 1.55], [9.79, 7.66, 6.88], [0.39, 9.46, 3.11], [11.18, 7.06, 1.84], [1.61, 0.23, 5.0], [2.86, 10.68, 8.34], [2.74, 2.15, 2.2], [8.47, 8.45, 4.57], [10.15, 1.16, 9.85], [9.42, 3.3, 3.05], [10.92, 7.43, 4.49], [7.97, 8.41, 10.08], [10.15, 3.47, 5.5]], "Si": [[5.28, 10.6, 0.65], [10.48, 2.71, 4.1], [0.5, 7.81, 3.15], [8.33, 11.07, 1.23], [10.8, 6.82, 0.28], [0.58, 4.03, 10.71], [7.9, 7.5, 0.13], [3.87, 9.82, 9.31], [4.25, 5.16, 8.63], [3.32, 2.86, 10.28], [8.83, 3.2, 6.45], [5.89, 9.94, 7.26], [4.21, 1.79, 1.64], [5.72, 6.33, 4.28], [10.77, 2.05, 8.68], [2.92, 1.11, 5.33], [6.97, 5.72, 7.1], [5.02, 6.13, 0.14], [9.87, 8.28, 5.4], [2.21, 0.86, 8.21], [4.79, 10.11, 4.6], [2.25, 3.17, 3.37], [2.6, 5.89, 4.13]], "Sr": [[5.49, 2.44, 6.93], [0.68, 5.73, 7.29], [8.08, 11.28, 5.32]], "Ti": [[7.39, 8.89, 3.16], [1.58, 9.07, 10.97], [9.27, 3.02, 1.27], [0.09, 10.82, 4.3], [3.76, 8.38, 2.13], [8.5, 8.39, 8.29], [10.38, 10.64, 10.11], [6.23, 4.04, 1.91]]}}, "density": {"method": "The volume that VASP's r²SCAN+rVV10 gave after the learned potential's quench.", "known_error": "It was 4% from the measured density (root mean square) in 45 oxide glasses and dense films.", "g_per_cm3": 2.69}, "thermal_conductivity": {"method": "Calculated by the harmonic theory of Allen and Feldman, in r²SCAN+rVV10 without spin, by our plane-wave PAW DFT code. That relaxed the cell's atoms again at its volume, to 0.003 eV/Å, and found its force constants by perturbation theory, at 500 eV and Γ. They were interpolated to 4×4×4 wavevectors, with the long-ranged forces of the Born charges. A mode's diffusivity sums its couplings to the others by the heat flux, and we gave that sum's delta function a Gaussian's standard deviation of 1.4 meV, which is four spacings of the lower half of the modes. The modes have Bose–Einstein statistics, and the structure is frozen at every temperature. Anharmonicity, the long free paths of sound waves, any electrons' heat and a film's interfaces are left out.", "known_error": "It usually reads low, and it failed its check on films. For about 55 bulk oxide glasses at room temperature, it gave a median 0.8 of the measured value, and 0.65 to 1.1 for eight in ten. About a quarter of those were measured as diffusivities, which we multiplied by our own heat capacities. For 19 oxide and nitride films the median was 0.8 too, but that range was 0.5 to 1.6, and it predicted the changes between one laboratory's films no better than assuming none. In–Zn and In–Ga–Zn oxides read 0.45 to 0.75, and no oxide of Hf or Zr could be checked. Other temperatures are nearly unchecked, and the cold values can be much lower still, as Si₃N₄'s was at 100 K.", "at_300_k_w_per_m_k": 0.856, "along_x_y_and_z_at_300_k_w_per_m_k": [0.927, 0.786, 0.854], "by_temperature_w_per_m_k": {"100 K": 0.449, "150 K": 0.608, "200 K": 0.717, "250 K": 0.796, "300 K": 0.856, "400 K": 0.939, "500 K": 0.992, "600 K": 1.03}}, "dielectric_response": {"method": "Perturbation theory in r²SCAN+rVV10 by our DFT code, on a shifted 2×2×2 mesh, with the ions' part from the harmonic modes at Γ. One soft mode can dominate that part in a cell.", "known_error": "These weren't themselves checked against measurements. In 356 oxide cells both constants were a median 2% above those of a method in VASP, whose static constant erred by about 25% against measured oxides. That one was 1.6 to 1.8 times too high for five of nine films with much La or Zr, and only 0.4 to 0.6 of the four highest measured constants, those of Nb₂O₅, SrTa₂O₆, LaLuO₃ and a bismuth borate.", "electronic_dielectric_constant": 2.7, "static_dielectric_constant": 6.78, "mean_born_charges_e": {"O": -1.85, "Si": 3.49, "Sr": 2.5, "Ti": 4.08}}, "run_times": ["r²SCAN+rVV10 relaxation, perturbation theory with a field and Allen–Feldman sums in our DFT code (99 atoms): 428 s on 16 vCPUs (AMD EPYC)."]}